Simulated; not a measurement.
{"formula": "CdGeN2", "space_group": "I-42d", "property": "surface energy and band edges", "of": {"face": "(0 0 1)", "termination": "half a plane of N, with CdGe at 1.08 Å beneath it as cut"}, "method": {"name": "r²SCAN on a slab, with HSE06 for the band edges that are marked so", "program": "dft", "known_error": "In our tests on ten faces, ionisation energies were on average 0.4 eV off in HSE06 and 0.8 in r²SCAN, and up to 1.1 and 1.7 too low (MgO), and seven faces' affinities 0.3 and 0.4 eV off on average, and up to 0.9 and 1.2; the surface energy is untested."}, "notes": ["The band edges are the crystal's own, and leave out the face's states in the gap.", "The cut leaves half of one plane on each side, and a face that ends in a whole plane can have very different values.", "The cut breaks 8.3 Cd–N (2.27 Å) and 8.3 Ge–N (1.86 Å) bonds per nm², for the two new faces together.", "The slab is bare and stoichiometric. A learned potential (PET-OMat) chose its cut and starting positions, from which r²SCAN relaxed it, with its middle held. A reconstruction may have been missed.", "The remaining notes are on the crystal's structure and ground state.", "The gap in r²SCAN is typically 20 to 30% too narrow, by our tests."], "values": {"surface_energy_J_per_m2": 2.48, "ionisation_energy_eV": 6.93, "electron_affinity_eV": 5.7, "ionisation_energy_hse06_eV": 7.43, "electron_affinity_hse06_eV": 5.41, "gap_at_face_eV": 0.48, "filled_surface_states_above_valence_top_eV": 0.59, "empty_surface_states_below_conduction_bottom_eV": 0.15, "tensile_surface_stress_averaged_over_directions_N_per_m": 1.1, "outer_atoms_move_out_from_slab_middle_A": {"N": -0.08}}, "structure": {"cell": {"a": 4.92, "c": 8.624}, "sites": [["Cd", "4a", 0, 0, 0], ["Ge", "4b", 0, 0, 0.5], ["N", "8d", 0.3186, 0.25, 0.125]], "relaxed_in": "r²SCAN", "starting_structure": "a calculated one from the Materials Project", "slab": {"atoms": 40, "thickness_A": 21.6, "surface_cell": {"a": 4.92, "b": 4.92, "gamma": 90.0}}}, "ground_state": {"method": "r²SCAN", "program": "dft", "energy_above_hull_meV_per_atom": 10, "magnetic_order": "none"}, "notes_on_the_results": {"notes": ["The remaining notes are on the crystal's structure and ground state.", "The crystal lies 10 meV per atom above another structure of this formula, one from the Materials Project in space group Pna2_1."]}, "run_times": {"this_property": ["The learned potential PET-OMat, first guess at the structure, which DFT may not use (8 atoms): 8 s on 4 vCPUs (Intel Xeon).", "The learned potential PET-OMat, screening and relaxations of candidate slabs, 3 runs (at most 128 atoms): from 81 s (1 face) to 7.6 min (13 faces) on 16 vCPUs (AMD EPYC), summing to 11 min.", "r²SCAN relaxation in a fixed cell, 6 runs (cell with vacuum): from 13 s (24 atoms, 9 k-points, 5 steps) to 3.1 min (48 atoms, 8 k-points, 22 steps) on 16 vCPUs (Intel Xeon), summing to 6.2 min.", "r²SCAN single point, 10 runs: from 9 s (8 atoms, 288 k-points) to 66 s (8 atoms, 1,760 k-points) on 4 vCPUs, summing to 3.7 min.", "r²SCAN single point, 10 runs: from 15 s (24 atoms, 36 k-points, cell with vacuum) to 6.2 min (80 atoms, 70 k-points, cell with vacuum) on 16 vCPUs (Intel Xeon), summing to 16 min.", "r²SCAN single point with band energies, 3 runs (cell with vacuum): from 49 s (40 atoms, 16 k-points, bands at 38 k-points) to 2.0 min (80 atoms, 15 k-points, bands at 18 k-points) on 16 vCPUs (Intel Xeon), summing to 4.8 min.", "r²SCAN single point with band energies, 2 runs (8 atoms, bands at 1 k-point): 7 s (75 k-points) and 9 s (128 k-points) on 4 vCPUs (Intel Xeon).", "HSE06 single point with band energies (8 atoms, 128 k-points, bands at 1 k-point): 14 s on 16 vCPUs (AMD EPYC).", "HSE06 single point, 3 runs (cell with vacuum): from 64 s (24 atoms, 16 k-points) to 4.3 min (48 atoms, 6 k-points) on 16 vCPUs (Intel Xeon), summing to 6.8 min.", "Together these used 12 vCPU-hours.", "These runs were for 5 cuts of its faces together."]}}